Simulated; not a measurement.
{"formula": "Ba2Ca3Zn2", "space_group": "Cmmm", "property": "Bader charges", "method": {"name": "r²SCAN, with Bader's analysis of the density", "program": "our DFT code", "known_error": "In our tests on over 100 crystals, our DFT code's and VASP's mean charges of an element differed by 0.01 e in the median, and by about 0.3 e at most, in perchlorates, where our DFT code's match a calculation with all the electrons."}, "notes": ["Sites are numbered by element in the order of the structure's list, and are given only where an element's atoms differ by 0.05 e or more.", "A Bader charge is not an oxidation state: in a salt it's usually smaller, and in an alloy it also counts how the atoms share the space.", "Our own script averages the atoms' charges, and gives any maximum of the density on a bond between two like atoms of a non-metal or metalloid to those atoms.", "Electrons between the atoms, as in an electride, count as an atom's unless the density has a maximum there."], "structure": {"cell": {"a": 3.932, "b": 34.049, "c": 3.891}, "sites": [["Ba", "4i", 0, 0.1903, 0], ["Ca", "2c", 0.5, 0, 0.5], ["Ca", "4i", 0, 0.0824, 0], ["Zn", "4j", 0, 0.3726, 0.5]], "relaxed_in": "r²SCAN", "starting_structure": "a calculated one from the Alexandria database"}, "values": {"mean_charges_e": {"Ba": 0.69, "Ca": 0.77, "Zn": -1.85}, "charges_of_unlike_sites_e": {"Ca1": 0.0, "Ca2": 1.15}, "mean_basin_volumes_Å3": {"Ba": 42.4, "Ca": 27.6, "Zn": 46.3}}, "ground_state": {"method": "r²SCAN", "program": "our DFT code", "energy_above_hull_meV_per_atom": 35, "magnetic_order": "none"}, "run_times": {"this_property": ["Our DFT code, r²SCAN single point with Bader charges (7 atoms, 324 k-points): 37 s on 4 vCPUs (AMD EPYC)."]}}